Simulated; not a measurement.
{"formula": "Y2Cu5Ga3", "space_group": "Ibam", "property": "Bader charges", "method": {"name": "r²SCAN, with Bader's analysis of the density", "program": "our DFT code", "known_error": "In our tests on over 100 crystals, our DFT code's and VASP's mean charges of an element differed by 0.01 e in the median, and by about 0.3 e at most, in perchlorates, where our DFT code's match a calculation with all the electrons."}, "notes": ["Sites are numbered by element in the order of the structure's list, and are given only where an element's atoms differ by 0.05 e or more.", "A Bader charge is not an oxidation state: in a salt it's usually smaller, and in an alloy it also counts how the atoms share the space.", "Our own script averages the atoms' charges, and gives any maximum of the density on a bond between two like atoms of a non-metal or metalloid to those atoms.", "Electrons between the atoms, as in an electride, count as an atom's unless the density has a maximum there."], "values": {"mean_charges_e": {"Y": 1.75, "Cu": -0.53, "Ga": -0.29}, "charges_of_unlike_sites_e": {"Cu1": -0.52, "Cu2": -0.39, "Cu3": -0.67, "Ga1": -0.13, "Ga2": -0.37}, "mean_basin_volumes_Å3": {"Y": 15.8, "Cu": 16.3, "Ga": 17.5}}, "structure": {"cell": {"a": 10.027, "b": 11.451, "c": 5.767}, "sites": [["Y", "8j", 0.2409, 0.1251, 0], ["Cu", "4a", 0, 0, 0.25], ["Cu", "8g", 0, 0.2625, 0.25], ["Cu", "8j", 0.1412, 0.3798, 0], ["Ga", "4b", 0.5, 0, 0.25], ["Ga", "8j", 0.1229, 0.8684, 0]], "relaxed_in": "r²SCAN", "starting_structure": "a calculated one from the Alexandria database"}, "ground_state": {"method": "r²SCAN", "program": "our DFT code", "energy_above_hull_meV_per_atom": 46, "magnetic_order": "none"}, "run_times": {"this_property": ["Our DFT code, r²SCAN single point with Bader charges (20 atoms, 288 k-points): 43 s on 16 vCPUs (Intel Xeon)."]}}